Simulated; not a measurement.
{"formula": "MoSeS", "space_group": "P-6m2", "property": "phonon spectrum", "method": {"name": "harmonic phonons by finite displacements in r²SCAN+rVV10", "program": "The DFT code for the forces and phonopy 4.13 for the interpolation, with our own scripts for the force constants and sums", "known_error": "In our tests of r²SCAN on insulators without moments, the highest optical frequency at Γ, without any longitudinal shift, was typically 1.3% from the measured one (91 crystals) and the entropy at 298 K 1.2% (62), with nine in ten within about 6 and 4%, but one soft polar mode was 30% too low."}, "notes": ["The force constants are from frozen waves at 8 distinct wavevectors, on a superlattice that is at least 12 Å across.", "The LO–TO splitting is from Born charges and ε∞ found by perturbation theory with r²SCAN.", "The optical frequencies at Γ are without the shift of the longitudinal modes.", "The sums over the modes are given whether or not the crystal survives to each temperature, and leave out anharmonicity and thermal expansion.", "An instability between the calculated wavevectors could be missed, as could a weak one to a uniform strain.", "The Debye temperature is that of a Debye spectrum with the same mean frequency, and can lie far from the usual one, which rests on the sound waves.", "The dispersion's lines are in the reciprocal axes of the conventional cell, and run from Γ up to the wave that doubles the primitive cell. A point with * is interpolated, which is least sure for the lowest branches, and can make a real mode imaginary. At ζ = 0 the longitudinal modes have their shift for that direction."], "caution": "Some of these results are doubtful; see the notes after them.", "structure": {"cell": {"a": 3.237, "c": 12.766}, "sites": [["Mo", "1a", 0, 0, 0], ["Mo", "1d", "1/3", "2/3", 0.5], ["Se", "2g", 0, 0, 0.3683], ["S", "2h", "1/3", "2/3", 0.1204]], "relaxed_in": "r²SCAN+rVV10", "starting_structure": "a calculated one from the Alexandria database"}, "values": {"has_imaginary_modes": false, "highest_frequency_cm-1": 461, "optical_frequencies_at_gamma_cm-1": [28, 28, 49, 171, 171, 247, 279, 279, 292, 292, 360, 372, 372, 409, 460], "highest_longitudinal_frequency_at_gamma_cm-1": 461, "frequencies_at_zone_boundary_cm-1": {"A": [17, 17, 22, 22, 31, 38, 171, 171, 247, 279, 279, 292, 292, 360, 372, 372, 409, 461], "M": [116, 145, 153, 163, 171, 190, 213, 228, 232, 291, 297, 306, 307, 323, 348, 350, 373, 400], "L": [116, 146, 153, 163, 170, 190, 213, 229, 232, 291, 297, 306, 307, 323, 348, 350, 373, 400]}, "dispersion_cm-1": {"(ζ, 0, 0)": {"ζ = 0": [0, 0, 0, 28, 28, 49, 171, 171, 247, 279, 279, 292, 295, 360, 372, 373, 409, 460], "ζ = 1/8*": [34, 51, 53, 63, 80, 96, 175, 185, 240, 282, 292, 294, 298, 352, 366, 370, 407, 446], "ζ = 1/4": [77, 88, 96, 109, 139, 171, 182, 207, 227, 288, 294, 303, 316, 334, 352, 363, 404, 412], "ζ = 3/8*": [109, 122, 142, 147, 162, 188, 216, 216, 226, 292, 295, 305, 315, 327, 346, 354, 380, 401], "ζ = 1/2": [116, 145, 153, 163, 171, 190, 213, 228, 232, 291, 297, 306, 307, 323, 348, 350, 373, 400]}, "(ζ, ζ, 0)": {"ζ = 0": [0, 0, 0, 28, 28, 49, 171, 171, 247, 279, 279, 292, 295, 360, 372, 373, 409, 460], "ζ = 1/6*": [89, 109, 111, 134, 142, 181, 188, 210, 223, 294, 295, 304, 320, 327, 346, 364, 399, 402], "ζ = 1/4": [133, 138, 152, 163, 179, 203, 212, 213, 220, 289, 306, 310, 310, 325, 337, 358, 364, 393], "ζ = 1/3*": [131, 150, 171, 180, 183, 204, 215, 216, 231, 285, 299, 311, 314, 329, 331, 351, 359, 388], "ζ = 1/2": [116, 145, 153, 163, 171, 190, 213, 228, 232, 291, 297, 306, 307, 323, 348, 350, 373, 400]}, "(0, 0, ζ)": {"ζ = 0": [0, 0, 0, 28, 28, 49, 171, 171, 247, 279, 279, 292, 292, 360, 372, 372, 409, 461], "ζ = 1/8*": [5, 5, 9, 28, 28, 48, 171, 171, 247, 279, 279, 292, 292, 360, 372, 372, 409, 461], "ζ = 1/4*": [10, 10, 18, 26, 26, 46, 171, 171, 247, 279, 279, 292, 292, 360, 372, 372, 409, 461], "ζ = 3/8*": [15, 15, 24, 24, 26, 42, 171, 171, 247, 279, 279, 292, 292, 360, 372, 372, 409, 461], "ζ = 1/2": [17, 17, 22, 22, 31, 38, 171, 171, 247, 279, 279, 292, 292, 360, 372, 372, 409, 461]}}, "density_of_states": {"bin_width_cm-1": 25, "percent_of_modes": [0, 1, 2, 3, 5, 8, 8, 7, 11, 3, 0, 10, 14, 8, 10, 4, 4, 1, 0]}, "mean_frequency_cm-1": 248, "mean_frequency_by_element_cm-1": {"Mo": 239, "Se": 195, "S": 311}, "debye_temperature_of_the_mean_frequency_K": 477, "widest_gap_cm-1": 32, "branch_groups": [{"branches": 9, "range_cm-1": [0, 247], "kinetic_energy_percent": {"Se": 55, "Mo": 33, "S": 12}}, {"branches": 9, "range_cm-1": [279, 461], "kinetic_energy_percent": {"S": 55, "Mo": 34, "Se": 11}}], "zero_point_energy_meV_per_atom": 46.2, "vibrational_free_energy_meV_per_atom": {"50 K": 46, "100 K": 44, "200 K": 32, "298 K": 11, "600 K": -94, "1000 K": -292}, "vibrational_entropy_J_per_K_mol_atoms": {"50 K": 1.6, "100 K": 6.2, "200 K": 16.5, "298 K": 24.7, "600 K": 40.9, "1000 K": 53.4}, "isochoric_heat_capacity_J_per_K_mol_atoms": {"50 K": 3.5, "100 K": 10.5, "200 K": 18.9, "298 K": 21.9, "600 K": 24.1, "1000 K": 24.6}, "isochoric_specific_heat_at_298_K_J_per_g_K": 0.317, "mean_on_site_force_constant_N_per_m": {"Mo": 383, "Se": 199, "S": 197}, "rms_displacement_along_one_axis_at_298_K_Å": {"Mo": 0.066, "Se": 0.074, "S": 0.077}, "rms_displacement_along_one_axis_at_0_K_Å": {"Mo": 0.032, "Se": 0.037, "S": 0.045}, "rms_displacement_by_axis_at_298_K_Å": {"Mo": {"c": 0.076, "perpendicular to c": 0.06}, "Se": {"c": 0.08, "perpendicular to c": 0.071}, "S": {"c": 0.081, "perpendicular to c": 0.075}}}, "measured": ["Measured on MoSSe (P3m1): highest zone-centre phonon 442 cm⁻¹ (film, 1 layer, 10 K, Raman).", "Measured on MoSSe (Janus 2H-type monolayer, P3m1): highest zone-centre phonon 441 cm⁻¹ (monolayer, 298 K, Raman)."], "ground_state": {"method": "r²SCAN+rVV10", "program": "dft", "energy_above_hull_meV_per_atom": 13, "magnetic_order": "none"}, "notes_on_the_results": {"notes": ["The zone's boundary is listed only where a wave doubles the cell. The softest mode there has 62% of its kinetic energy on Se and 38% on Mo, and moves the atoms mostly perpendicular to c.", "The displacements are rough, since they rest on long waves that slide layers, chains or molecules past one another.", "The remaining notes are on the crystal's structure and ground state.", "At its size, the gap in r²SCAN+rVV10 is typically 20 to 40% too narrow, by our tests, and can be under half the real one."]}, "run_times": {"this_property": ["r²SCAN+rVV10 single point (6 atoms, 768 k-points): 20 s on 4 vCPUs (AMD EPYC).", "r²SCAN+rVV10 single point, 45 runs: from 16 s (6 atoms, 768 k-points) to 93 s (24 atoms, 192 k-points) on 16 vCPUs (AMD EPYC), summing to 42 min.", "r²SCAN DFPT permittivity and Born charges with their ground state (6 atoms, 300 k-points, further k-points of its own for the field's response): 13 s on 16 vCPUs (AMD EPYC).", "phonopy, phonon spectrum and thermal properties from given force constants (6 atoms): 1 s on 4 vCPUs (AMD EPYC).", "phonopy, phonon density of states from given force constants (6 atoms): 1 s on 4 vCPUs (AMD EPYC).", "phonopy, phonon dispersion from given force constants (6 atoms): 1 s on 4 vCPUs (AMD EPYC).", "Together these used 11 vCPU-hours."]}}